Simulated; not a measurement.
{"material": "amorphous SiO₂/largely crystalline HfO₂ with an oxide layer of 75% Mo and 25% V", "family": "dipole layers between amorphous silica and largely crystalline hafnia", "design": {"dopant": "V", "codopant": "Mo", "share": 75}, "added_cations_1e14_per_cm2": {"Mo": 5.44, "V": 1.81}, "method": "Learned potentials made this structure. NEP89 quenched the two films, and PET-MAD relaxed them, and then, with every mass set to 25 u, melted the middle of the stack at 5000 K, held it at 3200 K for 4.5 ps, cooled it to 1400 K in 9 ps and then to 100 K, and relaxed it. r²SCAN at 500 eV (PAW, Γ point, dipole correction) then relaxed it for up to 12 steps, towards 0.12 eV/Å. Atoms tagged 0 stayed where the potentials put them, and those tagged 2 moved as one body. The undoped stacks' and crystalline oxides' values were calculated beforehand in the DFT code, with the same PAW files. A threshold shift is the vacuum step of a blank, which is the same stack with a layer of HfO₂, less this stack's.", "check_against_measurements": "This method missed its check: for six elements, differences between mean shifts were 0.32 V off, where 0.25 was allowed and predicting no change gives 0.44. That supports a large change's direction, and not its size. The other quantities are unchecked. No measured shift was compared for Mo. No measured shift was compared for V.", "limits": "There is no silicon channel, gate metal or fixed charge, and the layer was put at the interface by hand. The potentials have no explicit long-range electrostatics. PET-MAD's energies favour large dipoles more than r²SCAN's do, so it probably exaggerates differences between layers. The slab's free faces can set its gap. The melt's height is fixed by an assumed volume for each oxide, which the added thickness mostly repeats.", "note": "This is one small glass. Its step scatters from glass to glass by 0.6 to 1.2 V, depending on the layer, so only the mean of many is a prediction. A state's shares are as the DFT code divides it among the atoms, and another division would give other shares.", "zero_of_the_shifts": "The blank only adds HfO₂ to HfO₂, which should shift nothing, yet its vacuum step lies 0.26 ± 0.05 V from that of the stack with no layer, for an unknown cause. So the zero of these shifts is unsure by about that much, and those from the blank were mostly more negative than the measured ones. This layer's mean shift is negative from the blank and positive from the stack with no layer, so the calculation doesn't show which way it moves a threshold.", "threshold_shift_of_all_cells_V": {"mean": -0.216, "standard_error": 0.086, "cells": 121, "mean_from_the_stack_with_no_layer": 0.033}, "r2SCAN": {"vacuum_step_hafnia_less_silica_eV": -1.589, "slab_gap_eV": 2.526, "highest_filled_state_shares": {"O": 0.95, "Si": 0.0, "Hf": 0.04, "V": 0.0, "Mo": 0.0}, "lowest_empty_state_shares": {"O": 0.38, "Si": 0.0, "Hf": 0.03, "V": 0.02, "Mo": 0.56}, "threshold_shift_V": -0.269, "largest_force_left_eV_per_angstrom": 0.082, "dopants": {"Mo": {"effective_coordination_number": 3.89, "oxygen_bond_angstrom": 1.781, "share_of_its_oxygens_on_Si": 0.04, "share_of_its_oxygens_on_Hf": 0.46}, "V": {"effective_coordination_number": 3.65, "oxygen_bond_angstrom": 1.698, "share_of_its_oxygens_on_Si": 0.12, "share_of_its_oxygens_on_Hf": 0.38}}, "Si_O_Si_bridges": 47, "oxygens_on_one_Si": 2, "O_O_bonds": 0}, "structure_from_the_learned_potentials": {"cell_angstrom": [10.5, 10.5, 31.0], "elements": "O O Si O Si O O O O O Si Si O O O O O O O Si O O Si O O O O O Si O O O O Si O Si O Si O O Si O O O Si O O O Si O Si Si Si Si Si O O O O O O O O O Si Si Si Si O Si O Si Hf O O O Hf Hf O O O O O O Hf Hf O O O O O O O O O O O O O O O Hf Hf O O Hf Hf O O Hf Hf O O O Hf O O Hf Hf Hf O Hf O O O O O Hf O O Hf Hf O Hf O O O O Hf Hf O O Hf Hf O O O O V O Mo O O O O O O O O Mo O O O Mo O O O Mo Mo O O O Mo V O", "tags": "0001001101111000001110110011010100000101011001001011111111001111100000001122122121212221211112212222221121111222212211221121211222112111121211121111111111111111111111111111111", "positions_angstrom": [[3.497, 2.172, 6.442], [4.709, 10.22, 8.769], [0.591, 2.062, 8.804], [7.469, 2.58, 9.484], [2.102, 1.363, 6.452], [1.678, 7.81, 5.344], [0.648, 2.115, 10.409], [3.31, 3.732, 11.657], [9.574, 1.588, 8.46], [8.614, 0.428, 10.631], [6.998, 4.046, 9.907], [9.526, 5.189, 11.521], [5.795, 4.0, 10.982], [1.025, 2.388, 5.786], [9.637, 4.157, 6.535], [4.038, 8.484, 5.996], [7.383, 0.137, 8.411], [5.687, 0.768, 6.602], [4.839, 8.398, 10.762], [4.548, 4.75, 11.671], [10.36, 5.999, 10.374], [10.448, 8.305, 9.077], [4.652, 1.016, 9.747], [8.206, 4.696, 10.733], [1.365, 6.654, 7.724], [8.922, 6.267, 8.155], [8.278, 7.638, 10.381], [2.346, 7.819, 9.994], [2.509, 8.99, 6.102], [8.742, 9.172, 12.515], [2.26, 10.498, 5.577], [3.335, 1.254, 10.648], [4.19, 7.248, 8.373], [8.236, 1.189, 9.279], [9.948, 6.637, 5.809], [6.011, 10.142, 7.743], [7.526, 5.428, 6.115], [3.9, 7.361, 9.957], [5.747, 3.474, 6.517], [5.382, 9.828, 12.89], [4.978, 2.168, 7.056], [9.032, 6.393, 12.557], [10.3, 3.895, 12.133], [4.911, 2.234, 8.699], [9.001, 5.64, 6.664], [6.633, 7.553, 12.492], [5.216, 6.1, 6.477], [1.629, 1.094, 8.0], [0.387, 2.36, 11.997], [0.963, 3.523, 8.164], [5.222, 8.349, 12.337], [9.484, 7.046, 9.456], [5.791, 0.805, 12.454], [3.261, 2.162, 12.018], [8.187, 7.703, 12.014], [4.114, 5.971, 10.73], [7.577, 10.29, 17.498], [1.813, 1.988, 12.684], [6.573, 4.87, 8.57], [2.074, 9.091, 7.655], [7.348, 0.983, 12.939], [5.857, 0.891, 10.827], [9.902, 1.245, 12.669], [4.589, 1.803, 12.914], [8.672, 0.292, 12.223], [6.244, 4.941, 6.962], [4.938, 7.596, 7.004], [1.471, 7.997, 8.65], [6.199, 8.6, 7.277], [1.042, 6.544, 6.126], [1.518, 5.007, 5.842], [0.704, 3.779, 6.561], [9.66, 8.14, 21.647], [3.749, 4.116, 19.516], [6.297, 6.603, 23.841], [9.797, 4.08, 23.651], [6.745, 3.325, 21.679], [8.047, 5.487, 24.133], [8.042, 9.366, 25.587], [7.956, 0.189, 22.009], [6.297, 4.078, 23.649], [7.875, 5.229, 22.023], [2.796, 6.602, 23.842], [2.59, 9.541, 20.411], [4.546, 5.488, 24.133], [1.045, 0.24, 24.119], [8.05, 6.928, 25.653], [0.911, 0.469, 22.048], [9.796, 1.359, 23.833], [3.962, 3.471, 15.328], [5.626, 3.136, 17.936], [8.224, 5.186, 17.676], [9.605, 7.377, 16.284], [4.544, 9.367, 25.591], [4.546, 6.927, 25.656], [9.657, 6.431, 20.434], [6.294, 9.331, 23.637], [4.545, 4.114, 25.602], [9.797, 6.605, 23.831], [4.544, 1.672, 25.648], [9.797, 9.334, 23.635], [6.297, 8.077, 25.223], [6.306, 5.118, 17.928], [8.728, 2.793, 21.524], [2.796, 9.328, 23.637], [6.234, 6.475, 21.14], [9.805, 4.571, 21.367], [0.704, 1.491, 19.561], [4.372, 5.694, 17.138], [1.045, 5.488, 24.132], [9.797, 8.075, 25.218], [1.047, 4.114, 25.604], [1.046, 1.671, 25.65], [1.996, 2.754, 21.22], [2.796, 8.077, 25.224], [2.795, 1.354, 23.831], [3.736, 1.306, 19.306], [2.961, 4.411, 21.445], [9.796, 2.821, 25.231], [6.296, 2.82, 25.229], [9.015, 10.023, 15.083], [2.727, 0.892, 21.189], [8.045, 4.113, 25.605], [7.539, 7.977, 21.571], [2.794, 4.078, 23.648], [4.686, 5.455, 22.068], [4.932, 8.013, 21.551], [4.544, 0.238, 24.117], [1.041, 6.926, 25.653], [6.296, 1.355, 23.835], [9.677, 0.881, 21.051], [2.752, 5.463, 18.275], [8.046, 1.672, 25.651], [2.824, 7.962, 21.42], [2.205, 1.291, 15.588], [6.217, 6.823, 19.139], [4.537, 0.23, 22.018], [1.045, 9.366, 25.59], [9.7, 6.252, 18.37], [8.046, 0.241, 24.118], [0.526, 9.571, 17.034], [1.073, 5.126, 22.052], [6.203, 9.676, 21.485], [2.796, 2.82, 25.227], [5.96, 0.289, 15.258], [10.194, 4.133, 19.373], [6.422, 4.465, 20.066], [6.358, 1.747, 20.279], [2.9, 7.804, 14.596], [3.597, 8.593, 15.756], [6.955, 8.614, 18.2], [7.754, 2.228, 15.867], [6.264, 7.968, 16.789], [1.009, 7.813, 22.122], [2.763, 6.31, 20.203], [10.348, 2.237, 16.932], [2.175, 3.721, 17.442], [1.013, 3.677, 14.71], [9.758, 9.553, 20.38], [10.328, 8.844, 15.7], [4.875, 5.136, 13.238], [1.065, 6.322, 17.808], [6.236, 4.988, 15.737], [4.588, 5.011, 15.113], [3.93, 7.779, 13.143], [8.566, 7.968, 18.566], [2.99, 6.109, 15.007], [4.93, 2.565, 19.495], [7.529, 0.561, 15.816], [6.002, 9.486, 19.479], [4.627, 2.926, 21.458], [8.79, 1.712, 19.178], [1.452, 2.738, 16.054], [10.166, 2.441, 18.662], [1.173, 8.391, 14.496]]}, "structure_after_r2SCAN": {"cell_angstrom": [10.5, 10.5, 31.0], "elements": "O O Si O Si O O O O O Si Si O O O O O O O Si O O Si O O O O O Si O O O O Si O Si O Si O O Si O O O Si O O O Si O Si Si Si Si Si O O O O O O O O O Si Si Si Si O Si O Si Hf O O O Hf Hf O O O O O O Hf Hf O O O O O O O O O O O O O O O Hf Hf O O Hf Hf O O Hf Hf O O O Hf O O Hf Hf Hf O Hf O O O O O Hf O O Hf Hf O Hf O O O O Hf Hf O O Hf Hf O O O O V O Mo O O O O O O O O Mo O O O Mo O O O Mo Mo O O O Mo V O", "tags": "0001001101111000001110110011010100000101011001001011111111001111100000001122122121212221211112212222221121111222212211221121211222112111121211121111111111111111111111111111111", "positions_angstrom": [[3.497, 2.172, 6.442], [4.709, 10.22, 8.769], [0.591, 2.062, 8.804], [7.473, 2.58, 9.495], [2.102, 1.363, 6.452], [1.678, 7.81, 5.344], [0.651, 2.121, 10.409], [3.31, 3.738, 11.67], [9.574, 1.588, 8.46], [8.622, 0.419, 10.622], [6.998, 4.047, 9.908], [9.526, 5.192, 11.519], [5.795, 3.992, 10.981], [1.025, 2.388, 5.786], [9.637, 4.157, 6.535], [4.038, 8.484, 5.996], [7.383, 0.137, 8.411], [5.687, 0.768, 6.602], [4.86, 8.392, 10.736], [4.559, 4.745, 11.685], [10.358, 5.997, 10.368], [10.448, 8.305, 9.077], [4.648, 1.017, 9.743], [8.203, 4.706, 10.735], [1.365, 6.654, 7.724], [8.922, 6.267, 8.155], [8.282, 7.643, 10.379], [2.351, 7.813, 9.992], [2.509, 8.99, 6.102], [8.764, 9.178, 12.514], [2.26, 10.498, 5.577], [3.335, 1.26, 10.649], [4.19, 7.248, 8.373], [8.236, 1.189, 9.279], [9.948, 6.637, 5.809], [6.011, 10.142, 7.743], [7.526, 5.428, 6.115], [3.903, 7.352, 9.955], [5.747, 3.474, 6.517], [5.338, 9.833, 12.864], [4.978, 2.168, 7.056], [9.042, 6.402, 12.553], [10.303, 3.901, 12.135], [4.911, 2.234, 8.699], [9.001, 5.64, 6.664], [6.65, 7.576, 12.491], [5.216, 6.1, 6.477], [1.629, 1.094, 8.0], [0.388, 2.365, 11.994], [0.963, 3.523, 8.164], [5.235, 8.351, 12.309], [9.485, 7.047, 9.452], [5.788, 0.802, 12.44], [3.262, 2.166, 12.019], [8.202, 7.713, 12.009], [4.125, 5.972, 10.75], [7.579, 10.197, 17.581], [1.812, 1.986, 12.682], [6.573, 4.87, 8.57], [2.074, 9.091, 7.655], [7.344, 0.964, 12.918], [5.855, 0.891, 10.817], [9.896, 1.254, 12.668], [4.596, 1.808, 12.909], [8.675, 0.294, 12.212], [6.244, 4.941, 6.962], [4.938, 7.596, 7.004], [1.471, 7.997, 8.65], [6.199, 8.6, 7.277], [1.042, 6.544, 6.126], [1.518, 5.007, 5.842], [0.704, 3.779, 6.561], [9.651, 8.055, 21.67], [3.757, 3.984, 19.551], [6.283, 6.525, 23.868], [9.783, 4.002, 23.678], [6.73, 3.226, 21.722], [8.033, 5.409, 24.16], [8.029, 9.288, 25.614], [7.953, 0.109, 22.04], [6.283, 4.0, 23.676], [7.856, 5.143, 22.045], [2.783, 6.524, 23.869], [2.576, 9.401, 20.428], [4.532, 5.41, 24.16], [1.031, 0.162, 24.146], [8.036, 6.85, 25.68], [0.892, 0.384, 22.065], [9.782, 1.281, 23.86], [3.968, 3.434, 15.333], [5.669, 3.002, 17.971], [8.256, 5.029, 17.75], [9.683, 7.247, 16.284], [4.53, 9.289, 25.618], [4.533, 6.849, 25.683], [9.646, 6.343, 20.448], [6.28, 9.253, 23.664], [4.531, 4.036, 25.629], [9.783, 6.527, 23.858], [4.53, 1.594, 25.674], [9.783, 9.256, 23.662], [6.283, 7.999, 25.25], [6.337, 4.978, 17.972], [8.732, 2.708, 21.539], [2.783, 9.25, 23.664], [6.231, 6.387, 21.174], [9.799, 4.487, 21.388], [0.731, 1.382, 19.568], [4.403, 5.561, 17.199], [1.032, 5.41, 24.159], [9.783, 7.997, 25.245], [1.033, 4.036, 25.631], [1.032, 1.593, 25.676], [2.023, 2.631, 21.231], [2.783, 7.999, 25.251], [2.782, 1.276, 23.858], [3.762, 1.197, 19.353], [2.967, 4.29, 21.48], [9.783, 2.743, 25.258], [6.282, 2.742, 25.256], [9.102, 9.936, 15.156], [2.719, 0.756, 21.186], [8.031, 4.035, 25.632], [7.532, 7.89, 21.607], [2.781, 4.0, 23.675], [4.68, 5.373, 22.096], [4.937, 7.924, 21.562], [4.531, 0.16, 24.144], [1.028, 6.848, 25.68], [6.282, 1.277, 23.862], [9.664, 0.796, 21.059], [2.777, 5.338, 18.314], [8.032, 1.594, 25.678], [2.816, 7.837, 21.454], [2.214, 1.222, 15.527], [6.257, 6.715, 19.163], [4.52, 0.128, 22.046], [1.031, 9.288, 25.616], [9.714, 6.154, 18.381], [8.032, 0.163, 24.145], [0.638, 9.396, 17.079], [1.066, 5.02, 22.074], [6.2, 9.595, 21.515], [2.782, 2.742, 25.254], [6.078, 0.108, 15.252], [10.243, 4.02, 19.412], [6.403, 4.348, 20.092], [6.364, 1.632, 20.351], [2.965, 7.792, 14.571], [3.676, 8.658, 15.664], [6.94, 8.496, 18.234], [7.774, 2.112, 15.92], [6.223, 7.91, 16.813], [1.0, 7.716, 22.155], [2.764, 6.186, 20.24], [10.375, 2.14, 16.94], [2.212, 3.587, 17.468], [1.041, 3.64, 14.753], [9.717, 9.464, 20.398], [10.403, 8.729, 15.732], [4.914, 5.096, 13.255], [1.086, 6.182, 17.848], [6.274, 4.917, 15.781], [4.633, 4.96, 15.134], [3.954, 7.733, 13.1], [8.578, 7.863, 18.522], [3.096, 6.121, 15.061], [4.955, 2.459, 19.53], [7.6, 0.438, 15.894], [5.995, 9.372, 19.512], [4.655, 2.84, 21.518], [8.811, 1.635, 19.195], [1.477, 2.653, 16.061], [10.2, 2.348, 18.678], [1.223, 8.316, 14.488]]}, "run_times": ["melt and quench of 2 cells with the learned potential PET-MAD, 64 runs (175 atoms): 3,344 to 6,126 s each on 4 vCPUs (AMD EPYC, Intel Xeon).", "r²SCAN relaxation, 128 runs (175 atoms): 108 to 1,922 s each on 16 vCPUs (AMD EPYC, Intel Xeon).", "HSE06 single point, 3 runs (175 atoms): 608 to 1,364 s each on 16 vCPUs (AMD EPYC, Intel Xeon)."]}